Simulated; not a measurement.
{"formula": "NaCl5", "space_group": "Cm", "property": "relaxed structure and formation energy", "method": {"name": "r²SCAN+rVV10", "program": "dft", "known_error": "On layered crystals in our tests, it missed measured formation enthalpies by 0.08 eV per atom and volumes by 1.9% on average. Its competing phases and elements may have used any of our builds. Put on one zero, their energies agreed within 0.13 meV per atom in nine of ten, but about one magnetic run in fifty ended in another state."}, "notes": ["The hull is built from a list of measured and predicted phases of these elements, in the same method. Most of those were relaxed by a learned potential and then loosely by DFT, which in a few left the potential's cell as it was.", "A label such as Cl1 counts that element's sites, in the structure's order.", "The formation energy is relative to bcc Na and Cl₂ molecules.", "Our list of phases has no other structure of this formula, so none was compared.", "The gap of a halide in r²SCAN+rVV10 is typically 25 to 35% too narrow, by our tests."], "caution": "Some of these results are doubtful; see the notes after them.", "values": {"formation_energy_eV_per_atom": -0.778, "energy_above_hull_meV_per_atom": 76, "cohesive_energy_eV_per_atom": 2.06, "band_gap_eV": 2.01, "gap_is_direct": false, "least_direct_gap_eV": 2.21, "density_g_per_cm3": 2.09, "volume_Å3_per_atom": 26.49, "magnetic_order": "none", "dimensions_of_bonding": 2, "is_polar": true, "nearest_neighbours_Å": {"Cl–Cl": 2.01, "Na–Cl": 2.68}, "neighbours": {"Na": "7 Cl at 2.68 to 3.05 Å", "Cl1": "3 Na (1 at 2.68 and 2 at 2.69 Å) and 1 Cl at 2.73 Å", "Cl2": "1 Cl at 2.01 Å", "Cl3": "2 Cl at 2.06 and 2.73 Å and 2 Na at 2.88 Å", "Cl4": "1 Cl at 2.01 Å and 2 Na at 3.05 Å", "Cl5": "1 Cl at 2.06 Å"}, "shortest_distances_of_other_pairs_Å": {"Na–Na": 3.9}, "lowest_mixture_of_other_formulas": [{"formula": "Cl2", "space_group": "Cmce", "share_of_atoms": 0.667, "formation_energy_eV_per_atom": -0.207, "structure_is_from": "the Materials Project"}, {"formula": "NaCl", "space_group": "Fm-3m", "share_of_atoms": 0.333, "formation_energy_eV_per_atom": -2.147, "structure_is_from": "the Materials Project"}], "energy_above_that_mixture_meV_per_atom": 76}, "structure": {"cell": {"a": 9.076, "b": 3.9, "c": 9.032, "beta": 96.15}, "sites": [["Na", "2a", 0, 0, 0], ["Cl", "2a", 0.2967, 0, 1.0114], ["Cl", "2a", 0.408, 0, 0.6129], ["Cl", "2a", 0.5225, 0, 0.2366], ["Cl", "2a", 0.5875, 0, 0.7648], ["Cl", "2a", 0.7111, 0, 0.3857]], "relaxed_in": "r²SCAN+rVV10", "before_relaxation": {"source": "a calculated one from the Alexandria database", "space_group": "Cm", "cell": {"a": 8.49, "b": 4.296, "c": 11.893, "beta": 106.22}, "sites": [["Na", "2a", 0, 0, 0], ["Cl", "2a", 0.2995, 0, 0.9679], ["Cl", "2a", 0.3809, 0, 0.5655], ["Cl", "2a", 0.5206, 0, 0.1866], ["Cl", "2a", 0.5536, 0, 0.7194], ["Cl", "2a", 0.6985, 0, 0.3463]]}}, "notes_on_the_results": {"notes": ["DFT reaches this structure both by itself and after a learned potential has taken the relaxation's first steps. No distortion of lower symmetry was looked for, except any that an order of spins or orbitals brings, so the crystal may be unstable against one.", "The crystal's relaxation moved far from the starting structure.", "Through its 7 Cl, Na shares faces with 2 Na, and corners with 4 Na.", "The strongest bonds, judged by their lengths, form layers, and the shortest contact between those is Cl–Cl at 3.23 Å.", "No moments survive from a start with parallel spins.", "The band gap is indirect, from the zone-boundary point k = (1, 0, −0.5) to Γ. The least direct gap lies at the zone-boundary point k = (1, 0, 0). Here k is in the reciprocal axes of the conventional cell."]}, "run_times": {"relaxation_and_ground_state": ["The learned potential PET-MAD, first guess at the structure, which DFT may not use (6 atoms): 14 s on 4 vCPUs (AMD EPYC).", "r²SCAN+rVV10 single point, 2 runs (6 atoms, spin-polarised): 15 s (60 k-points) and 17 s (54 k-points) on 4 vCPUs (Intel Xeon).", "r²SCAN+rVV10 relaxation, 3 runs (6 atoms): from 13 s (50 k-points, 5 steps) to 22 s (36 k-points, 9 steps) on 4 vCPUs (Intel Xeon), summing to 57 s.", "r²SCAN+rVV10 relaxation (6 atoms, 240 k-points, 4 steps): 13 s on 16 vCPUs (Intel Xeon).", "r²SCAN+rVV10 single point with band energies, 2 runs (6 atoms, 72 k-points): 9 s (bands at 15 k-points) and 10 s (bands at 113 k-points) on 4 vCPUs.", "Together these used 12 vCPU-minutes."]}}